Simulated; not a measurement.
{"formula": "LiCuFeO4", "space_group": "Imma", "property": "orbital make-up of the electronic states", "method": {"name": "r²SCAN+U (U = 3 eV on Cu and 2.5 eV on Fe), with Löwdin's projections of the states", "program": "our DFT code", "known_error": "In our tests on eleven compounds of Cr to Ni, VASP's U, which acts on other orbitals than our DFT code's, gave the d states 1 to 9 points more of the valence edge, in one made the lowest empty state another band's, and moved the d states' centre up by up to 0.4 eV and the anion's p down by up to 0.6 in the five where those were compared, while another choice of orbitals often changes a share by 10 to 60% of itself."}, "notes": ["Our DFT code projects the states on free atoms' orbitals, made orthogonal by Löwdin's method, and our own script averages over energy, so counts and shares are approximate.", "A shell's centre is the mean energy of the middle 80% of its filled states, over all its element's atoms, and its marks are the means around their 10% and 90% points. Its count includes its share of the bonds, so a formally empty shell has one too.", "What a shell has below the lowest energy that is counted, as in the 2s bands of N, O and F, is left out, so its count can be short.", "Energies are from the valence-band top, and states are counted down to −12 eV. A shell may have gaps between its marks, so its centre is a mean and needn't be a level. Weight in a distant band can pull a mark far out, and the centre too.", "The U lowers the filled states of the shell that it acts on and raises the empty ones, so these figures depend on its size.", "The shares of the highest filled and the lowest empty state are means over any states that are degenerate with them. Those within 0.3 eV can differ, since a flatter band nearby can outweigh that state.", "The rest of the states lies in shells that aren't named, such as most elements' outer s, or in no orbital, as between the atoms. Most metals' empty p shells aren't projected on, so their neighbours' counts and shares take in part of that weight.", "The remaining notes are on the crystal's structure and ground state.", "In our tests on oxides, the gap in r²SCAN with a U missed measured ones by 0.5 eV on average, and was about as often too wide as too narrow.", "r²SCAN+U can choose the wrong magnetic order, or give one to a crystal that really has none."], "caution": "The crystal's structure or ground state is in some doubt; see the notes after the results.", "values": {"filled_shells": {"Cu 3d": {"electrons_per_atom": 9.0, "centre_eV": -3.96, "lower_mark_eV": -5.8, "upper_mark_eV": -1.6}, "Fe 3d": {"electrons_per_atom": 5.6, "centre_eV": -5.51, "lower_mark_eV": -7.1, "upper_mark_eV": -2.0}, "O 2p": {"electrons_per_atom": 5.0, "centre_eV": -2.83, "lower_mark_eV": -5.7, "upper_mark_eV": -0.8}}, "shares_within_0.3_eV_of_the_valence_band_top_percent": {"O 2p": 72, "Fe 3d": 16, "Cu 3d": 8, "the rest": 3}, "shares_within_0.3_eV_of_the_conduction_band_bottom_percent": {"O 2p": 56, "Cu 3d": 28, "Fe 3d": 11, "the rest": 5}, "shares_of_the_highest_filled_state_percent": {"O 2p": 74, "Fe 3d": 13, "Cu 3d": 10, "the rest": 4}, "shares_of_the_lowest_empty_state_percent": {"O 2p": 53, "Cu 3d": 38, "Fe 3d": 2, "the rest": 6}}, "structure": {"cell": {"a": 5.426, "b": 5.519, "c": 9.652}, "sites": [["Li", "4e", 0, 0.25, 0.6449], ["Cu", "4c", 0.25, 0.25, 0.25], ["Fe", "4a", 0, 0, 0], ["O", "8h", 0, 0.0287, 0.2234], ["O", "8i", 0.2255, 0.25, 0.9892]], "relaxed_in": "r²SCAN+U (U = 3 eV on Cu and 2.5 eV on Fe)", "starting_structure": "a calculated one from the Materials Project"}, "ground_state": {"method": "r²SCAN+U", "program": "our DFT code", "energy_above_hull_meV_per_atom": 68, "magnetic_order": "antiferromagnetic"}, "notes_on_the_results": {"notes": ["The remaining notes are on the crystal's structure and ground state.", "The electrons with a U may settle in several states, and this is the lowest that a search found in this cell."]}, "run_times": {"this_property": ["Our DFT code, r²SCAN+U single point with density of states (28 atoms, 6×6×6 k-mesh, 12×12×12 k-mesh for the density of states, spin-polarised): 2.8 min on 16 vCPUs (Intel Xeon)."]}}